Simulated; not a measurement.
{"material": "Y₃Au₂ on Si(001)", "family": "metallic compounds on silicon and germanium", "design": {"semiconductor": "Si", "face": "(001)", "contact": "Y3Au2"}, "name": "Y₃Au₂ on Si(001)", "semiconductor": "Si", "semiconductor_face": "(001)", "contact": "Y3Au2", "contact_structure": "relaxed from COD 2018283", "contact_space_group": "P4/mbm", "spin": "none, so any magnetic order is left out", "terminating_element": null, "segregated_element": null, "method": "Periodic cells of alternating semiconductor and contact, each with two interfaces and its own orientation of the contact, which takes the strain. The learned potential PET-MAD chose each cell's endings and arrangement. Our DFT code then relaxed all but the semiconductor's middle in r²SCAN (PAW, 480 eV). A barrier joins r²SCAN's Fermi level to the bulk's HSE06 band edges through the electrostatic potential in that middle, with spin–orbit coupling in the valence edge. It and the interface energy are means of the cell's two interfaces. The interface energy is against the bulk semiconductor and the strained contact, whose strain energy is the learned potential's, at the chemical potentials given, which are in the middle of any range that is left free, and against the pure element for any added atoms. That with no reservoir has each cell at the potentials that favour it least, of those that the two crystals allow. A relaxation has settled once its forces are under 0.12 eV/Å and the next step promises under 0.03 eV, or once they are under 0.35 eV/Å and two steps have gained under 0.03 eV.", "check_against_measurements": {"summary": "This method failed its comparison with measurements on such contacts. Against published barriers of 12 compound contacts on Si and Ge, half of them sputtered nitrides and most with one reading, it was 0.30 eV off (root mean square). The difference between two contacts was 0.36 eV off, which is worse than the 0.26 eV of predicting none, and had the right sign in only 7 of 18 pairs that differ by 0.2 eV or more. Three of the nitrides, including the worst miss, had an amorphous layer at the interface, which the calculation lacks, but it fails without them too. SiGe and interface energies are unchecked. So these values are this method's, and aren't known to be a real contact's.", "properties": {}}, "notes": ["every interface is clean and at 0 K; the search lets the outer 3 to 4 Å of each crystal mix, which for a reactive metal can take up most or all of the contact, as that may be only 11 Å thick", "the search is short and can miss the lowest arrangement, and the barriers have no image lowering or band bending", "the k-mesh is shifted to leave out the zone's centre, so states at a band's very edge aren't sampled; a negative barrier means that the Fermi level lies in the band, and its size is rough", "VASP supplied the band edges' small steps from the k-mesh to the true extrema, and the spin–orbit shift"], "caution": "Some of these results are doubtful; see the notes after them.", "electron_barrier_eV": 0.15, "hole_barrier_eV": 0.97, "hse06_band_gap_eV": 1.12, "interface_energy_J_per_m2": -0.28, "interface_energy_with_no_reservoir_J_per_m2": 0.11, "values_are": "means over the cells", "cells_without_a_result": 0, "barrier_standard_error_eV": 0.08, "barrier_standard_error_is": "from the 0.14 eV by which such a contact's cells usually scatter", "chemical_potentials_against_the_elements_eV": {"Si": 0.0, "Y": -0.65, "Au": -0.98}, "cells": [{"contact_face": "(100)", "contact_strains_percent": [0.5, -5.3], "area_angstrom2": 59.2, "formula": "Au10Si70Y22", "electron_barrier_eV": 0.09, "hole_barrier_eV": 1.03, "interface_energy_J_per_m2": -0.4, "k_mesh": [4, 4, 1], "largest_force_eV_per_angstrom": 0.079, "relaxation_settled": true, "thickest_mixed_layer_angstrom": 2.7, "contact_atoms": 32, "contact_atoms_over_3.6_angstrom_from_the_semiconductors": 12, "structure_from_the_learned_potential": {"lattice_angstrom": [[7.693, 0.0, 0.0], [0.0, 7.693, 0.0], [-2.192, 1.779, 36.629]], "species": ["Au", "Au", "Y", "Y", "Au", "Au", "Y", "Y", "Si", "Si", "Y", "Y", "Y", "Y", "Si", "Si", "Si", "Si", "Si", "Si", "Si", "Si", "Si", "Si", "Si", "Si", "Si", "Si", "Si", "Si", "Si", "Si", "Si", "Si", "Si", "Si", "Si", "Si", "Si", "Si", "Si", "Si", "Si", "Si", "Si", "Si", "Si", "Si", "Si", "Si", "Si", "Si", "Si", "Si", "Si", "Si", "Si", "Si", "Si", "Si", "Si", "Si", "Si", "Si", "Si", "Si", "Si", "Si", "Si", "Si", "Si", "Si", "Si", "Si", "Si", "Si", "Y", "Y", "Si", "Si", "Si", "Si", "Y", "Si", "Si", "Y", "Y", "Y", "Au", "Au", "Y", "Y", "Au", "Au", "Y", "Y", "Y", "Y", "Au", "Au", "Y", "Y"], "cartesian_positions_angstrom": [[1.942, 6.473, -15.482], [5.771, 6.472, -15.49], [3.854, 0.935, -15.116], [0.012, 0.948, -15.13], [1.929, 2.825, -13.775], [5.771, 2.827, -13.786], [3.856, 5.137, -13.561], [7.698, 5.135, -13.582], [7.694, 2.197, -12.369], [3.851, 2.198, -12.362], [1.928, 0.048, -11.816], [5.775, 0.047, -11.812], [5.776, 3.767, -10.798], [1.928, 3.767, -10.796], [0.006, 5.906, -10.503], [3.852, 5.907, -10.496], [7.7, 1.638, -10.094], [3.853, 1.636, -10.089], [1.929, 5.941, -8.972], [5.779, 5.941, -8.973], [5.777, 1.833, -8.727], [1.928, 1.833, -8.726], [5.776, 3.926, -7.566], [1.929, 3.926, -7.565], [5.767, 7.647, -7.386], [1.92, 7.647, -7.386], [3.852, 3.866, -6.179], [3.844, -0.015, -6.07], [0.005, 3.866, -6.179], [-0.002, -0.015, -6.069], [3.846, 5.77, -4.76], [3.846, 1.923, -4.76], [0.0, 5.77, -4.76], [0.0, 1.923, -4.76], [5.77, 1.923, -3.4], [5.77, 5.77, -3.4], [1.923, 1.923, -3.4], [1.923, 5.77, -3.4], [5.77, 3.846, -2.04], [5.77, 7.693, -2.04], [1.923, 3.846, -2.04], [1.923, 7.693, -2.04], [0.0, 0.0, -0.68], [0.0, 3.846, -0.68], [3.846, 0.0, -0.68], [3.846, 3.846, -0.68], [0.0, 1.923, 0.68], [0.0, 5.77, 0.68], [3.846, 1.923, 0.68], [3.846, 5.77, 0.68], [1.923, 5.77, 2.04], [1.923, 1.923, 2.04], [5.77, 5.77, 2.04], [5.77, 1.923, 2.04], [1.923, 7.693, 3.4], [1.923, 3.846, 3.4], [5.77, 7.693, 3.4], [5.77, 3.846, 3.4], [3.846, 3.846, 4.76], [3.846, 0.0, 4.76], [0.0, 3.846, 4.76], [0.0, 0.0, 4.76], [3.901, 5.784, 6.167], [3.898, 1.906, 6.159], [7.649, 5.73, 6.085], [7.631, 1.964, 6.096], [1.889, 5.754, 7.396], [1.89, 1.956, 7.386], [5.826, 5.762, 7.576], [5.802, 1.902, 7.6], [1.235, 0.022, 8.483], [6.569, 7.664, 8.801], [1.867, 3.838, 8.826], [5.75, 3.837, 8.961], [3.8, 3.781, 10.322], [7.61, 3.704, 10.423], [1.734, 5.976, 10.573], [1.928, 1.56, 10.729], [6.467, 7.408, 11.205], [4.052, 7.398, 11.516], [7.238, 5.335, 12.192], [3.767, 5.164, 12.302], [5.557, 2.783, 12.512], [7.708, 0.859, 12.899], [3.398, 1.102, 13.269], [1.578, 3.37, 13.284], [5.51, 6.946, 14.106], [1.723, 6.644, 14.22], [7.038, 4.481, 14.769], [3.957, 4.472, 14.796], [7.366, 1.719, 15.725], [3.639, 1.769, 15.925], [3.623, 6.635, 16.838], [7.41, 6.654, 16.767], [5.536, 4.416, 17.353], [1.643, 4.406, 17.128], [5.539, 0.462, 18.628], [1.641, 0.412, 18.556], [3.527, 2.724, 18.917], [7.502, 2.734, 18.899], [3.563, 5.518, 20.081], [7.46, 5.513, 20.102]]}, "structure_relaxed_in_r2scan": {"lattice_angstrom": [[7.693, 0.0, 0.0], [0.0, 7.693, 0.0], [-2.183, 1.817, 36.675]], "species": ["Au", "Au", "Y", "Y", "Au", "Au", "Y", "Y", "Si", "Si", "Y", "Y", "Y", "Y", "Si", "Si", "Si", "Si", "Si", "Si", "Si", "Si", "Si", "Si", "Si", "Si", "Si", "Si", "Si", "Si", "Si", "Si", "Si", "Si", "Si", "Si", "Si", "Si", "Si", "Si", "Si", "Si", "Si", "Si", "Si", "Si", "Si", "Si", "Si", "Si", "Si", "Si", "Si", "Si", "Si", "Si", "Si", "Si", "Si", "Si", "Si", "Si", "Si", "Si", "Si", "Si", "Si", "Si", "Si", "Si", "Si", "Si", "Si", "Si", "Si", "Si", "Y", "Y", "Si", "Si", "Si", "Si", "Y", "Si", "Si", "Y", "Y", "Y", "Au", "Au", "Y", "Y", "Au", "Au", "Y", "Y", "Y", "Y", "Au", "Au", "Y", "Y"], "cartesian_positions_angstrom": [[1.93, 6.445, -15.472], [5.771, 6.449, -15.466], [3.85, 0.903, -15.154], [0.005, 0.904, -15.168], [1.927, 2.849, -13.834], [5.774, 2.852, -13.842], [3.849, 5.172, -13.516], [7.696, 5.172, -13.522], [7.695, 2.212, -12.401], [3.852, 2.214, -12.396], [1.931, 0.066, -11.848], [5.771, 0.064, -11.845], [5.773, 3.757, -10.814], [1.928, 3.755, -10.813], [0.005, 5.912, -10.572], [3.85, 5.91, -10.57], [7.695, 1.613, -10.132], [3.85, 1.614, -10.127], [1.928, 5.936, -8.994], [5.773, 5.937, -8.995], [5.774, 1.833, -8.735], [1.925, 1.832, -8.735], [5.772, 3.933, -7.57], [1.925, 3.932, -7.57], [5.77, 7.644, -7.402], [1.923, 7.644, -7.401], [3.848, 3.869, -6.182], [3.846, -0.014, -6.075], [0.002, 3.869, -6.182], [-0.0, -0.014, -6.075], [3.846, 5.77, -4.76], [3.846, 1.923, -4.76], [0.0, 5.77, -4.76], [0.0, 1.923, -4.76], [5.77, 1.923, -3.4], [5.77, 5.77, -3.4], [1.923, 1.923, -3.4], [1.923, 5.77, -3.4], [5.77, 3.846, -2.04], [5.77, 7.693, -2.04], [1.923, 3.846, -2.04], [1.923, 7.693, -2.04], [0.0, 0.0, -0.68], [0.0, 3.846, -0.68], [3.846, 0.0, -0.68], [3.846, 3.846, -0.68], [0.0, 1.923, 0.68], [0.0, 5.77, 0.68], [3.846, 1.923, 0.68], [3.846, 5.77, 0.68], [1.923, 5.77, 2.04], [1.923, 1.923, 2.04], [5.77, 5.77, 2.04], [5.77, 1.923, 2.04], [1.923, 7.693, 3.4], [1.923, 3.846, 3.4], [5.77, 7.693, 3.4], [5.77, 3.846, 3.4], [3.846, 3.846, 4.76], [3.846, 0.0, 4.76], [0.0, 3.846, 4.76], [0.0, 0.0, 4.76], [3.9, 5.788, 6.158], [3.902, 1.909, 6.154], [7.654, 5.737, 6.088], [7.631, 1.963, 6.101], [1.895, 5.756, 7.4], [1.896, 1.991, 7.384], [5.826, 5.776, 7.571], [5.8, 1.926, 7.603], [1.242, 0.045, 8.46], [6.565, 7.684, 8.807], [1.864, 3.849, 8.849], [5.746, 3.861, 8.956], [3.79, 3.794, 10.333], [7.625, 3.691, 10.394], [1.712, 6.019, 10.594], [1.945, 1.546, 10.736], [6.493, 7.385, 11.206], [4.084, 7.38, 11.495], [7.243, 5.295, 12.206], [3.757, 5.164, 12.325], [5.584, 2.776, 12.491], [7.751, 0.829, 12.873], [3.425, 1.066, 13.256], [1.596, 3.364, 13.302], [5.507, 6.871, 14.118], [1.713, 6.639, 14.285], [7.09, 4.432, 14.811], [3.919, 4.425, 14.831], [7.371, 1.681, 15.746], [3.643, 1.713, 15.93], [3.587, 6.593, 16.914], [7.43, 6.615, 16.853], [5.523, 4.386, 17.342], [1.646, 4.317, 17.118], [5.536, 0.438, 18.642], [1.638, 0.466, 18.584], [3.566, 2.72, 18.933], [7.457, 2.736, 18.915], [3.57, 5.538, 20.077], [7.441, 5.529, 20.092]]}}, {"contact_face": "(110)", "contact_strains_percent": [0.5, 0.4], "area_angstrom2": 88.8, "formula": "Au23Si95Y38", "electron_barrier_eV": 0.23, "hole_barrier_eV": 0.89, "interface_energy_J_per_m2": -0.2, "depth_of_the_deepest_atom_whose_bonding_differs_from_the_bulks_angstrom": 3.8, "k_mesh": [4, 2, 1], "largest_force_eV_per_angstrom": 0.065, "relaxation_settled": true, "thickest_mixed_layer_angstrom": 3.2, "contact_atoms": 61, "contact_atoms_over_3.6_angstrom_from_the_semiconductors": 33, "structure_from_the_learned_potential": {"lattice_angstrom": [[7.693, 0.0, 0.0], [0.0, 11.539, 0.0], [-1.88, 1.646, 38.47]], "species": ["Au", "Au", "Au", "Au", "Y", "Y", "Y", "Y", "Au", "Au", "Y", "Y", "Si", "Si", "Si", "Y", "Y", "Y", "Y", "Si", "Si", "Si", "Y", "Si", "Si", "Si", "Si", "Si", "Si", "Y", "Si", "Si", "Si", "Si", "Si", "Si", "Si", "Si", "Si", "Si", "Si", "Si", "Si", "Si", "Si", "Si", "Si", "Si", "Si", "Si", "Si", "Si", "Si", "Si", "Si", "Si", "Si", "Si", "Si", "Si", "Si", "Si", "Si", "Si", "Si", "Si", "Si", "Si", "Si", "Si", "Si", "Si", "Si", "Si", "Si", "Si", "Si", "Si", "Si", "Si", "Si", "Si", "Si", "Si", "Si", "Si", "Si", "Si", "Si", "Si", "Si", "Si", "Si", "Si", "Si", "Si", "Si", "Si", "Si", "Si", "Si", "Si", "Si", "Si", "Si", "Si", "Si", "Si", "Si", "Si", "Si", "Si", "Si", "Au", "Y", "Y", "Y", "Y", "Y", "Y", "Au", "Au", "Au", "Au", "Au", "Au", "Y", "Y", "Y", "Y", "Y", "Y", "Y", "Y", "Au", "Au", "Au", "Au", "Y", "Y", "Au", "Au", "Y", "Y", "Au", "Au", "Y", "Y", "Y", "Y", "Y", "Y", "Y", "Y", "Au", "Au"], "cartesian_positions_angstrom": [[5.578, 9.653, -14.776], [2.076, 9.609, -14.913], [1.677, 6.567, -14.568], [5.968, 6.561, -14.532], [-0.042, 0.411, -14.932], [3.772, 0.431, -14.76], [3.779, 4.356, -14.456], [7.672, 4.15, -14.535], [1.817, 2.232, -13.502], [5.751, 2.282, -13.6], [3.821, 8.021, -12.973], [0.03, 8.803, -13.025], [7.805, 6.085, -12.345], [7.569, 2.033, -11.943], [3.826, 2.25, -12.159], [5.598, 11.339, -11.683], [2.031, 11.608, -11.293], [1.83, 4.056, -10.931], [5.77, 4.254, -11.107], [3.808, 6.458, -10.529], [3.822, 9.245, -10.292], [-0.044, 9.894, -10.214], [7.674, 7.112, -9.654], [4.439, 1.762, -9.902], [2.389, 1.851, -8.852], [5.703, 9.669, -8.843], [1.918, 9.602, -8.871], [5.119, 5.849, -8.638], [2.531, 5.838, -8.643], [7.256, 1.662, -9.053], [5.73, 3.756, -7.709], [2.001, 3.805, -7.541], [5.649, 11.573, -7.457], [1.918, 11.511, -7.462], [5.72, 7.764, -7.439], [1.929, 7.738, -7.398], [3.806, -0.005, -6.071], [3.914, 3.803, -6.155], [3.844, 7.734, -6.06], [-0.063, -0.005, -6.135], [-0.027, 3.873, -6.23], [-0.03, 7.682, -6.101], [3.846, 1.923, -4.76], [3.846, 5.77, -4.76], [3.846, 9.616, -4.76], [0.0, 1.923, -4.76], [0.0, 5.77, -4.76], [0.0, 9.616, -4.76], [5.77, 9.616, -3.4], [5.77, 1.923, -3.4], [5.77, 5.77, -3.4], [1.923, 9.616, -3.4], [1.923, 1.923, -3.4], [1.923, 5.77, -3.4], [5.77, 11.539, -2.04], [5.77, 3.846, -2.04], [5.77, 7.693, -2.04], [1.923, 11.539, -2.04], [1.923, 3.846, -2.04], [1.923, 7.693, -2.04], [0.0, 7.693, -0.68], [0.0, 0.0, -0.68], [0.0, 3.846, -0.68], [3.846, 7.693, -0.68], [3.846, 0.0, -0.68], [3.846, 3.846, -0.68], [0.0, 9.616, 0.68], [0.0, 1.923, 0.68], [0.0, 5.77, 0.68], [3.846, 9.616, 0.68], [3.846, 1.923, 0.68], [3.846, 5.77, 0.68], [1.923, 5.77, 2.04], [1.923, 9.616, 2.04], [1.923, 1.923, 2.04], [5.77, 5.77, 2.04], [5.77, 9.616, 2.04], [5.77, 1.923, 2.04], [1.923, 7.693, 3.4], [1.923, 11.539, 3.4], [1.923, 3.846, 3.4], [5.77, 7.693, 3.4], [5.77, 11.539, 3.4], [5.77, 3.846, 3.4], [3.846, 3.846, 4.76], [3.846, 7.693, 4.76], [3.846, 0.0, 4.76], [0.0, 3.846, 4.76], [0.0, 7.693, 4.76], [0.0, 0.0, 4.76], [3.847, 5.751, 6.1], [3.846, 9.606, 6.156], [3.844, 1.953, 6.12], [7.69, 5.752, 6.096], [7.691, 9.604, 6.154], [7.69, 1.948, 6.11], [5.775, 2.054, 7.466], [1.912, 2.048, 7.464], [5.771, 5.652, 7.434], [1.919, 5.648, 7.431], [1.919, 9.572, 7.535], [5.77, 9.579, 7.534], [5.765, 7.511, 8.813], [1.925, 7.502, 8.816], [5.773, 0.122, 8.742], [1.92, 0.113, 8.74], [5.728, 3.888, 9.001], [1.959, 3.884, 8.998], [7.686, 7.301, 10.215], [3.851, 7.207, 10.228], [7.696, 0.275, 10.126], [3.841, 0.242, 10.115], [7.69, 4.101, 10.299], [3.843, 4.272, 10.549], [5.764, 9.601, 10.783], [1.929, 9.568, 10.791], [1.909, 5.82, 12.224], [5.795, 5.768, 12.215], [1.944, 2.118, 11.654], [5.74, 2.093, 11.678], [7.651, 8.171, 12.649], [0.045, 11.176, 12.537], [3.889, 8.167, 12.654], [3.803, 11.195, 12.55], [3.822, 3.874, 13.54], [7.721, 3.842, 13.521], [5.764, 9.823, 14.428], [1.926, 9.724, 14.448], [3.902, 6.866, 15.307], [7.64, 6.877, 15.305], [3.808, 1.236, 14.968], [7.717, 1.213, 14.959], [5.763, 3.944, 15.923], [1.931, 4.065, 15.939], [3.873, 9.623, 16.682], [7.669, 9.627, 16.681], [3.989, 5.446, 18.0], [7.549, 5.451, 17.989], [5.772, 7.886, 18.325], [1.932, 7.701, 18.203], [3.815, 2.407, 17.826], [7.722, 2.405, 17.807], [5.766, 11.639, 17.922], [1.925, 11.587, 17.834], [3.736, 9.69, 19.628], [7.827, 9.683, 19.633], [5.776, 3.722, 19.794], [1.91, 3.897, 19.661], [3.744, 0.915, 20.795], [7.783, 0.914, 20.771], [3.872, 6.6, 21.034], [7.682, 6.64, 21.026], [5.774, 9.67, 21.841], [1.964, 9.376, 21.998], [3.726, 3.857, 22.051], [7.796, 3.907, 22.1]]}, "structure_relaxed_in_r2scan": {"lattice_angstrom": [[7.693, 0.0, 0.0], [0.0, 11.539, 0.0], [-1.872, 1.589, 38.574]], "species": ["Au", "Au", "Au", "Au", "Y", "Y", "Y", "Y", "Au", "Au", "Y", "Y", "Si", "Si", "Si", "Y", "Y", "Y", "Y", "Si", "Si", "Si", "Y", "Si", "Si", "Si", "Si", "Si", "Si", "Y", "Si", "Si", "Si", "Si", "Si", "Si", "Si", "Si", "Si", "Si", "Si", "Si", "Si", "Si", "Si", "Si", "Si", "Si", "Si", "Si", "Si", "Si", "Si", "Si", "Si", "Si", "Si", "Si", "Si", "Si", "Si", "Si", "Si", "Si", "Si", "Si", "Si", "Si", "Si", "Si", "Si", "Si", "Si", "Si", "Si", "Si", "Si", "Si", "Si", "Si", "Si", "Si", "Si", "Si", "Si", "Si", "Si", "Si", "Si", "Si", "Si", "Si", "Si", "Si", "Si", "Si", "Si", "Si", "Si", "Si", "Si", "Si", "Si", "Si", "Si", "Si", "Si", "Si", "Si", "Si", "Si", "Si", "Si", "Au", "Y", "Y", "Y", "Y", "Y", "Y", "Au", "Au", "Au", "Au", "Au", "Au", "Y", "Y", "Y", "Y", "Y", "Y", "Y", "Y", "Au", "Au", "Au", "Au", "Y", "Y", "Au", "Au", "Y", "Y", "Au", "Au", "Y", "Y", "Y", "Y", "Y", "Y", "Y", "Y", "Au", "Au"], "cartesian_positions_angstrom": [[5.527, 9.697, -14.871], [2.073, 9.659, -14.982], [1.653, 6.524, -14.642], [5.939, 6.516, -14.634], [-0.049, 0.335, -15.005], [3.764, 0.526, -15.081], [3.758, 4.351, -14.537], [7.654, 4.106, -14.487], [1.814, 2.098, -13.575], [5.694, 2.192, -13.684], [3.796, 8.036, -13.054], [-0.015, 8.739, -13.133], [7.787, 6.054, -12.372], [7.533, 2.061, -12.004], [3.795, 2.421, -12.214], [5.565, 11.308, -11.855], [2.002, 11.614, -11.394], [1.766, 4.036, -10.952], [5.753, 4.253, -11.076], [3.806, 6.637, -10.549], [3.826, 9.209, -10.322], [-0.066, 9.89, -10.298], [7.638, 7.129, -9.711], [4.332, 1.662, -10.023], [2.316, 1.856, -8.883], [5.7, 9.739, -8.885], [1.891, 9.653, -8.92], [5.083, 5.863, -8.647], [2.537, 5.828, -8.671], [7.164, 1.516, -9.203], [5.769, 3.729, -7.754], [2.028, 3.79, -7.506], [5.625, 11.6, -7.422], [1.91, 11.53, -7.454], [5.717, 7.808, -7.466], [1.92, 7.756, -7.438], [3.785, -0.011, -6.055], [3.964, 3.806, -6.159], [3.834, 7.736, -6.082], [-0.084, -0.006, -6.125], [-0.032, 3.874, -6.228], [-0.033, 7.684, -6.11], [3.846, 1.923, -4.76], [3.846, 5.77, -4.76], [3.846, 9.616, -4.76], [0.0, 1.923, -4.76], [0.0, 5.77, -4.76], [0.0, 9.616, -4.76], [5.77, 9.616, -3.4], [5.77, 1.923, -3.4], [5.77, 5.77, -3.4], [1.923, 9.616, -3.4], [1.923, 1.923, -3.4], [1.923, 5.77, -3.4], [5.77, 11.539, -2.04], [5.77, 3.846, -2.04], [5.77, 7.693, -2.04], [1.923, 11.539, -2.04], [1.923, 3.846, -2.04], [1.923, 7.693, -2.04], [0.0, 7.693, -0.68], [0.0, 0.0, -0.68], [0.0, 3.846, -0.68], [3.846, 7.693, -0.68], [3.846, 0.0, -0.68], [3.846, 3.846, -0.68], [0.0, 9.616, 0.68], [0.0, 1.923, 0.68], [0.0, 5.77, 0.68], [3.846, 9.616, 0.68], [3.846, 1.923, 0.68], [3.846, 5.77, 0.68], [1.923, 5.77, 2.04], [1.923, 9.616, 2.04], [1.923, 1.923, 2.04], [5.77, 5.77, 2.04], [5.77, 9.616, 2.04], [5.77, 1.923, 2.04], [1.923, 7.693, 3.4], [1.923, 11.539, 3.4], [1.923, 3.846, 3.4], [5.77, 7.693, 3.4], [5.77, 11.539, 3.4], [5.77, 3.846, 3.4], [3.846, 3.846, 4.76], [3.846, 7.693, 4.76], [3.846, 0.0, 4.76], [0.0, 3.846, 4.76], [0.0, 7.693, 4.76], [0.0, 0.0, 4.76], [3.846, 5.756, 6.078], [3.846, 9.602, 6.165], [3.846, 1.959, 6.138], [7.692, 5.754, 6.092], [7.692, 9.602, 6.158], [7.692, 1.952, 6.125], [5.781, 2.069, 7.497], [1.91, 2.067, 7.495], [5.76, 5.658, 7.411], [1.932, 5.657, 7.41], [1.916, 9.571, 7.542], [5.775, 9.573, 7.542], [5.731, 7.489, 8.811], [1.961, 7.486, 8.812], [5.769, 0.119, 8.761], [1.922, 0.117, 8.759], [5.686, 3.942, 9.01], [2.006, 3.941, 9.008], [7.691, 7.063, 10.207], [3.848, 7.1, 10.28], [7.693, 0.343, 10.16], [3.844, 0.282, 10.166], [7.693, 4.456, 10.167], [3.846, 4.385, 10.596], [5.753, 9.55, 10.776], [1.938, 9.542, 10.774], [1.933, 5.788, 12.49], [5.762, 5.768, 12.481], [1.946, 2.16, 11.601], [5.744, 2.151, 11.613], [7.683, 8.079, 12.642], [0.012, 11.127, 12.537], [3.858, 8.108, 12.696], [3.831, 11.15, 12.565], [3.838, 3.792, 13.572], [7.7, 3.771, 13.533], [5.775, 9.769, 14.374], [1.916, 9.733, 14.375], [3.864, 6.932, 15.464], [7.679, 6.932, 15.444], [3.83, 1.194, 14.955], [7.709, 1.178, 14.934], [5.763, 3.976, 15.961], [1.935, 4.04, 15.976], [3.856, 9.653, 16.694], [7.684, 9.651, 16.688], [3.884, 5.43, 18.072], [7.656, 5.44, 18.059], [5.772, 7.827, 18.359], [1.924, 7.759, 18.398], [3.789, 2.385, 17.842], [7.748, 2.398, 17.805], [5.772, 11.616, 17.819], [1.921, 11.557, 17.797], [3.824, 9.634, 19.666], [7.726, 9.635, 19.662], [5.781, 3.746, 19.704], [1.909, 3.864, 19.781], [3.786, 0.871, 20.67], [7.75, 0.863, 20.663], [3.929, 6.569, 21.134], [7.612, 6.603, 21.126], [5.778, 9.677, 21.954], [1.95, 9.344, 22.024], [3.931, 3.801, 22.053], [7.591, 3.845, 22.105]]}}, {"contact_face": "(001)", "contact_strains_percent": [-5.3, -5.3], "area_angstrom2": 59.2, "formula": "Au12Si72Y22", "electron_barrier_eV": 0.13, "hole_barrier_eV": 0.99, "interface_energy_J_per_m2": -0.25, "rough_electron_barriers_at_the_semiconductors_upper_and_lower_faces_from_the_field_in_its_middle_eV": [0.36, -0.09], "k_mesh": [4, 4, 1], "largest_force_eV_per_angstrom": 0.07, "relaxation_settled": true, "thickest_mixed_layer_angstrom": 1.5, "contact_atoms": 34, "contact_atoms_over_3.6_angstrom_from_the_semiconductors": 18, "structure_from_the_learned_potential": {"lattice_angstrom": [[7.693, 0.0, 0.0], [0.0, 7.693, 0.0], [3.841, -2.53, 38.38]], "species": ["Au", "Au", "Au", "Au", "Y", "Y", "Si", "Si", "Y", "Y", "Y", "Y", "Si", "Si", "Si", "Si", "Si", "Si", "Si", "Si", "Si", "Si", "Si", "Si", "Si", "Si", "Si", "Si", "Si", "Si", "Si", "Si", "Si", "Si", "Si", "Si", "Si", "Si", "Si", "Si", "Si", "Si", "Si", "Si", "Si", "Si", "Si", "Si", "Si", "Si", "Si", "Si", "Si", "Si", "Si", "Si", "Si", "Si", "Si", "Si", "Si", "Si", "Si", "Si", "Si", "Si", "Si", "Si", "Si", "Si", "Si", "Si", "Si", "Si", "Si", "Si", "Si", "Si", "Si", "Si", "Si", "Si", "Y", "Y", "Y", "Y", "Y", "Y", "Au", "Au", "Au", "Au", "Y", "Y", "Y", "Y", "Au", "Au", "Au", "Au", "Y", "Y", "Y", "Y", "Y", "Y"], "cartesian_positions_angstrom": [[2.45, 7.374, -15.472], [1.401, 3.535, -15.472], [4.685, 1.653, -15.407], [6.861, 5.498, -15.406], [4.215, 4.455, -14.963], [7.332, 0.604, -14.957], [7.254, 3.577, -13.817], [4.296, 7.422, -13.824], [2.069, 1.924, -13.036], [1.788, 5.768, -13.029], [5.688, 1.903, -12.204], [5.856, 5.749, -12.205], [0.143, 0.064, -11.769], [3.711, 3.91, -11.765], [0.218, 3.8, -11.502], [3.64, 7.647, -11.505], [0.163, 5.85, -10.212], [3.691, 2.002, -10.21], [0.096, 1.851, -10.193], [3.756, 5.698, -10.192], [5.743, 1.921, -8.938], [5.804, 5.768, -8.939], [1.902, 1.931, -8.73], [1.951, 5.778, -8.73], [5.759, 7.691, -7.556], [5.78, 3.846, -7.557], [1.936, 7.7, -7.407], [1.915, 3.853, -7.408], [3.879, 3.848, -6.126], [3.881, -0.001, -6.112], [-0.032, 3.846, -6.116], [-0.031, 0.002, -6.128], [3.846, 5.77, -4.76], [3.846, 1.923, -4.76], [0.0, 5.77, -4.76], [0.0, 1.923, -4.76], [5.77, 1.923, -3.4], [5.77, 5.77, -3.4], [1.923, 1.923, -3.4], [1.923, 5.77, -3.4], [5.77, 3.846, -2.04], [5.77, 7.693, -2.04], [1.923, 3.846, -2.04], [1.923, 7.693, -2.04], [0.0, 0.0, -0.68], [0.0, 3.846, -0.68], [3.846, 0.0, -0.68], [3.846, 3.846, -0.68], [0.0, 1.923, 0.68], [0.0, 5.77, 0.68], [3.846, 1.923, 0.68], [3.846, 5.77, 0.68], [1.923, 5.77, 2.04], [1.923, 1.923, 2.04], [5.77, 5.77, 2.04], [5.77, 1.923, 2.04], [1.923, 7.693, 3.4], [1.923, 3.846, 3.4], [5.77, 7.693, 3.4], [5.77, 3.846, 3.4], [3.846, 3.846, 4.76], [3.846, 0.0, 4.76], [0.0, 3.846, 4.76], [0.0, 0.0, 4.76], [3.845, 5.769, 6.124], [3.844, 1.923, 6.122], [7.691, 5.769, 6.123], [7.691, 1.922, 6.124], [5.768, 1.887, 7.485], [1.92, 1.952, 7.487], [5.765, 5.732, 7.487], [1.923, 5.797, 7.487], [6.071, 7.644, 8.831], [1.616, 3.886, 8.835], [2.227, 0.04, 8.834], [5.466, 3.794, 8.834], [0.356, 7.628, 10.195], [3.483, 3.776, 10.199], [4.208, 0.06, 10.202], [7.329, 3.907, 10.204], [3.845, 5.76, 11.513], [7.688, 1.915, 11.514], [5.224, 3.184, 12.283], [6.307, 7.029, 12.285], [2.453, 0.634, 12.283], [1.385, 4.481, 12.286], [7.69, 1.912, 14.496], [3.843, 5.758, 14.496], [2.851, 2.922, 14.458], [6.694, 4.74, 14.461], [4.841, 0.892, 14.459], [0.991, 6.771, 14.46], [5.119, 3.18, 16.599], [2.575, 0.637, 16.591], [1.268, 4.482, 16.594], [6.417, 7.025, 16.603], [2.825, 2.929, 18.719], [4.86, 0.883, 18.712], [1.017, 6.777, 18.722], [6.676, 4.729, 18.714], [7.717, 1.912, 18.644], [3.821, 5.756, 18.642], [5.139, 3.187, 20.853], [2.583, 0.609, 20.877], [1.259, 4.456, 20.881], [6.392, 7.033, 20.86]]}, "structure_relaxed_in_r2scan": {"lattice_angstrom": [[7.693, 0.0, 0.0], [0.0, 7.693, 0.0], [3.84, -2.516, 38.413]], "species": ["Au", "Au", "Au", "Au", "Y", "Y", "Si", "Si", "Y", "Y", "Y", "Y", "Si", "Si", "Si", "Si", "Si", "Si", "Si", "Si", "Si", "Si", "Si", "Si", "Si", "Si", "Si", "Si", "Si", "Si", "Si", "Si", "Si", "Si", "Si", "Si", "Si", "Si", "Si", "Si", "Si", "Si", "Si", "Si", "Si", "Si", "Si", "Si", "Si", "Si", "Si", "Si", "Si", "Si", "Si", "Si", "Si", "Si", "Si", "Si", "Si", "Si", "Si", "Si", "Si", "Si", "Si", "Si", "Si", "Si", "Si", "Si", "Si", "Si", "Si", "Si", "Si", "Si", "Si", "Si", "Si", "Si", "Y", "Y", "Y", "Y", "Y", "Y", "Au", "Au", "Au", "Au", "Y", "Y", "Y", "Y", "Au", "Au", "Au", "Au", "Y", "Y", "Y", "Y", "Y", "Y"], "cartesian_positions_angstrom": [[2.486, 7.302, -15.523], [1.368, 3.453, -15.524], [4.716, 1.641, -15.429], [6.831, 5.487, -15.429], [4.139, 4.442, -15.025], [7.407, 0.596, -15.026], [7.269, 3.61, -13.819], [4.28, 7.456, -13.82], [2.057, 1.935, -13.009], [1.797, 5.782, -13.008], [5.702, 1.907, -12.274], [5.846, 5.752, -12.273], [0.126, 0.064, -11.758], [3.728, 3.91, -11.756], [0.243, 3.807, -11.529], [3.612, 7.654, -11.53], [0.168, 5.839, -10.223], [3.685, 1.992, -10.222], [0.086, 1.872, -10.191], [3.768, 5.718, -10.191], [5.734, 1.927, -8.946], [5.812, 5.772, -8.946], [1.9, 1.925, -8.739], [1.952, 5.772, -8.739], [5.763, 7.695, -7.565], [5.78, 3.849, -7.564], [1.934, 7.693, -7.409], [1.915, 3.847, -7.409], [3.881, 3.85, -6.131], [3.883, -0.003, -6.118], [-0.033, 3.844, -6.118], [-0.031, 0.004, -6.13], [3.846, 5.77, -4.76], [3.846, 1.923, -4.76], [0.0, 5.77, -4.76], [0.0, 1.923, -4.76], [5.77, 1.923, -3.4], [5.77, 5.77, -3.4], [1.923, 1.923, -3.4], [1.923, 5.77, -3.4], [5.77, 3.846, -2.04], [5.77, 7.693, -2.04], [1.923, 3.846, -2.04], [1.923, 7.693, -2.04], [0.0, 0.0, -0.68], [0.0, 3.846, -0.68], [3.846, 0.0, -0.68], [3.846, 3.846, -0.68], [0.0, 1.923, 0.68], [0.0, 5.77, 0.68], [3.846, 1.923, 0.68], [3.846, 5.77, 0.68], [1.923, 5.77, 2.04], [1.923, 1.923, 2.04], [5.77, 5.77, 2.04], [5.77, 1.923, 2.04], [1.923, 7.693, 3.4], [1.923, 3.846, 3.4], [5.77, 7.693, 3.4], [5.77, 3.846, 3.4], [3.846, 3.846, 4.76], [3.846, 0.0, 4.76], [0.0, 3.846, 4.76], [0.0, 0.0, 4.76], [3.846, 5.769, 6.12], [3.846, 1.922, 6.128], [7.692, 5.769, 6.128], [7.693, 1.923, 6.12], [5.776, 1.88, 7.49], [1.916, 1.961, 7.49], [5.762, 5.726, 7.49], [1.928, 5.808, 7.49], [6.06, 7.634, 8.836], [1.631, 3.898, 8.834], [2.214, 0.052, 8.835], [5.478, 3.788, 8.836], [0.35, 7.606, 10.208], [3.494, 3.761, 10.207], [4.196, 0.086, 10.208], [7.342, 3.931, 10.208], [3.844, 5.767, 11.497], [7.692, 1.92, 11.497], [5.21, 3.128, 12.29], [6.326, 6.973, 12.291], [2.477, 0.698, 12.289], [1.367, 4.545, 12.289], [7.676, 1.925, 14.45], [3.86, 5.77, 14.452], [2.84, 2.96, 14.518], [6.685, 4.728, 14.521], [4.851, 0.882, 14.521], [1.004, 6.808, 14.519], [5.117, 3.166, 16.604], [2.585, 0.672, 16.58], [1.259, 4.517, 16.579], [6.42, 7.013, 16.604], [2.807, 2.954, 18.719], [4.876, 0.869, 18.732], [1.036, 6.801, 18.719], [6.659, 4.716, 18.732], [7.72, 1.916, 18.704], [3.816, 5.762, 18.701], [5.11, 3.157, 20.896], [2.566, 0.595, 20.906], [1.277, 4.443, 20.905], [6.424, 7.002, 20.895]]}}], "notes_on_the_results": {"notes": ["at electron barriers under 0.11 eV the Fermi level is inside r²SCAN's own conduction band, whose electrons may hold the barrier up", "in all of its cells the two crystals have mixed, so the interface isn't abrupt: the barrier there is that of the mixed layer found, and not of the contact's own crystal and face, and the interface energy includes the heat of that reaction, as far as this thin cell and short search let it go", "the search could add or remove atoms at the chemical potentials given, as if from a reservoir, and the interface energy includes what that gained; had the two crystals been their only source, with pure elements left over, the same cells would give 0.11 J/m², or less if those elements reacted in turn"]}, "run_times": ["structure search with the learned potential PET-MAD, 3 runs (102 to 156 atoms): 391 to 487 s each on 16 vCPUs (AMD EPYC).", "r²SCAN relaxation in our DFT code, 3 runs (102 to 156 atoms): 48 to 343 s each on 16 vCPUs (AMD EPYC, Intel Xeon).", "r²SCAN single point in our DFT code (102 atoms): 361 s on 16 vCPUs (Intel Xeon).", "r²SCAN single point in our DFT code, 2 runs (106 to 156 atoms): 65 to 297 s each on 16 vCPUs (AMD EPYC, Intel Xeon)."]}